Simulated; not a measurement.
{"formula": "Sr2In2O5", "space_group": "Ima2", "property": "point defect", "of": {"defect": "In on Sr's site"}, "method": {"name": "HSE06 supercell at one k-point, with the atoms held where r²SCAN left them after a search in PBEsol, and corrected for its size", "program": "VASP 6.6.1, with our DFT code for the band gap and the permittivities, and pydefect 0.10.1 for the correction", "known_error": "This sort of defect wasn't checked systematically, but donors' levels deeper than 0.1 eV were 0.3 eV from measured ones on average, and anion vacancies' 0.5 eV."}, "notes": ["Charges from +1 to −1 were calculated, in a supercell of 90 atoms whose images lie 12.2 Å apart. There, at one mean-value k-point, away from Γ, VASP relaxed nine defect structures with PBEsol, and then, with r²SCAN, the best at each charge that the defect held. A relaxation stops, often at its first step in the second functional, once it is predicted to gain under 4 meV more in the first or 8 meV in the second, and that gain is counted. One that runs out of steps may have up to 50 meV left. The size correction (after Kumagai and Oba) uses a static permittivity of 11.4 to 15.8 by axis.", "A shallow level's depth isn't the hybrid's own, since the model takes its mass and permittivity from the study in r²SCAN.", "The remaining notes are on the crystal's structure and ground state.", "The gap of an oxide of Zn, Cd, In or tetravalent Sn in r²SCAN is often half the real one."], "caution": "Some of these results are doubtful; see the notes after them.", "structure": {"cell": {"a": 15.862, "b": 6.066, "c": 5.837}, "sites": [["Sr", "8c", 0.107, 0.025, 0], ["In", "4a", 0, 0, 0.4866], ["In", "4b", 0.25, 0.5634, 0.028], ["O", "4b", 0.25, 0.6178, 0.3858], ["O", "8c", 0.0161, 0.7442, 0.2403], ["O", "8c", 0.1385, 0.0782, 0.4436]], "relaxed_in": "r²SCAN", "starting_structure": "a measured one from the Crystallography Open Database"}, "values": {"host_band_gap_eV": 2.3, "stable_charges": [1, 0], "transition_levels": [{"charges": "+1/0", "above_valence_band_eV": 2.28, "below_conduction_band_eV": 0.03, "kind": "shallow donor"}]}, "ground_state": {"method": "r²SCAN", "program": "our DFT code", "energy_above_hull_meV_per_atom": 46, "magnetic_order": "none"}, "notes_on_the_results": {"notes": ["VASP then ran HSE06 on three of the defect's structures and on the perfect cell, with the atoms held. Those are the states that were stable in r²SCAN or might become so, and the hybrid hasn't tested any other charge. The valence-band top is the perfect cell's highest level, moved by r²SCAN's step from its k-point to the true top, and the gap of 2.3 eV is HSE06's by our DFT code.", "As the Fermi level rises through the gap, the defect's charge goes from +1 to 0. (+1/0) is shallow: no deeper state of its electron was found, and a hydrogen-like model with a calculated band mass of 0.33 free-electron masses binds it by roughly 0.027 eV. No negative state was found to be stable in the gap (though the crossing (+1/−1) lies only 0.07 eV inside the conduction band).", "Counting from the valence-band top, the study from r²SCAN's energies, in the same gap, has (+1/0) shallow, about 0.027 eV from the conduction-band bottom by a hydrogen-like model.", "At a charge of +1, it has 6 O at 2.25 to 2.33 Å, where Sr had 7 O at 2.48 to 2.81 Å (of which 1 O is now 3.19 Å away).", "At a charge of −1 the extra electrons spread widely from each of the search's usual starting structures that settled in PBEsol, whose conduction band lies too low. So four distorted starting structures were relaxed again at a k-point where that band lies 0.41 eV higher. The lowest structure that kept those electrons localised was relaxed in r²SCAN at the usual k-point, and kept them there too.", "Places off the site weren't searched at a charge of +1, and so small an ion may lie lower at one. Only the nearest neighbours are listed, so longer bonds may be left out."]}, "run_times": {"this_property": ["Our DFT code, r²SCAN single point (18 atoms, 32 k-points): 14 s on 4 vCPUs (Intel Xeon 6975P-C).", "Our DFT code, HSE06 single point (18 atoms, 64 k-points): 2.0 min on 16 vCPUs (AMD EPYC).", "Our DFT code, r²SCAN single point with band energies (18 atoms, 64 k-points, bands at 4 k-points): 25 s on 4 vCPUs (Intel Xeon).", "Our DFT code, r²SCAN DFPT Γ-point phonons, permittivity and Born charges with their ground state (18 atoms, 120 k-points, further k-points of its own for the field's response): 1.8 min on 16 vCPUs (AMD EPYC).", "pydefect, finite-size charge corrections, 12 runs: 2 s each on 4 vCPUs, summing to 24 s.", "Its runs, timed or not, include those on the perfect crystal, and the semilocal search for the defect's structures."]}}